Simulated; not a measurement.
{"formula": "Cs5Br2Cl3", "space_group": "C2/m", "property": "Bader charges", "method": {"name": "r²SCAN+rVV10, with Bader's analysis of the density", "program": "our DFT code", "known_error": "In our tests on over 100 crystals, our DFT code's and VASP's mean charges of an element differed by 0.01 e in the median, and by about 0.3 e at most, in perchlorates, where our DFT code's match a calculation with all the electrons."}, "notes": ["A Bader charge is not an oxidation state: in a salt it's usually smaller, and in an alloy it also counts how the atoms share the space.", "Our own script averages the atoms' charges, and gives any maximum of the density on a bond between two like atoms of a non-metal or metalloid to those atoms.", "The remaining notes are on the crystal's structure and ground state.", "The gap of a halide in r²SCAN+rVV10 is typically 25 to 35% too narrow, by our tests."], "values": {"mean_charges_e": {"Cs": 0.85, "Br": -0.84, "Cl": -0.85}, "mean_basin_volumes_Å3": {"Cs": 40.1, "Br": 48.6, "Cl": 39.2}}, "structure": {"cell": {"a": 17.973, "b": 4.757, "c": 12.779, "beta": 126.7}, "sites": [["Cs", "2a", 0, 0, 0], ["Cs", "4i", 0.0965, 0, 0.4153], ["Cs", "4i", 0.2905, 0, 0.196], ["Br", "4i", 0.333, 0, 0.7323], ["Cl", "2d", 0, 0.5, 0.5], ["Cl", "4i", 0.1142, 0, 0.8716]], "relaxed_in": "r²SCAN+rVV10", "starting_structure": "a calculated one from the Alexandria database"}, "ground_state": {"method": "r²SCAN+rVV10", "program": "our DFT code", "energy_above_hull_meV_per_atom": 74, "magnetic_order": "none"}, "notes_on_the_results": {"notes": ["The basins leave out 5% of the cell, where the density is under 0.001 electrons per bohr³."]}, "run_times": {"this_property": ["Our DFT code, r²SCAN+rVV10 single point with Bader charges (10 atoms, 108 k-points): 18 s on 16 vCPUs (Intel Xeon)."]}}